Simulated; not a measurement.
{"conductor": "Cu (fcc)", "boundary": "Σ17 (410)[001] symmetric tilt boundary", "disorientation_deg": 28.1, "guest": "Ni", "series": ["The resistance that guests add to the Σ17 (410)[001] symmetric tilt boundary of Cu (fcc)", "The resistance that Ni adds to conductors' grain boundaries"], "method": "Landauer transmission at zero bias between two semi-infinite perfect crystals, from plane-wave PAW DFT in our DFT code, in r²SCAN, PBEsol and LAK (the meta-GGA of Lebeda, Aschebrock and Kümmel), all on one structure. The junction's potential comes from a slab of 111 atoms, with about 15 Å or more of each crystal, k-points that span 38 Å or more, a Gaussian smearing of 0.1 eV and no search for lower electronic states. Each crystal's potential comes from a bulk run of its own. The plane waves fade out smoothly around 480 eV in r²SCAN, 360 eV in PBEsol and 570 eV in LAK. The conductance per area, G, is averaged over the electrons' energies at 300 K, with the atoms at rest, and is summed over 1,670 inequivalent k-points in r²SCAN, which the program refined. With G₁ and G₂ the perfect crystals' ballistic conductances, the specific resistance is 1/G − (1/G₁ + 1/G₂)/2, a formula that takes the arriving electrons' directions to be randomised. 1 fΩ m² is 10⁻¹⁵ Ω m². Those sizes and methods are of the cell with 3.79 guests per nm². The clean boundary has the same cutoffs, in its own repeat.", "structure_found_by": "The clean boundary is flat, ordered and at 0 K. 1,750 trials on interatomic potentials, ranked by the learned potential PET-MAD, proposed its forms. r²SCAN relaxed the best in a periodic bicrystal, whose boundaries are about 12 Å apart, and this is the lowest that ended soundly, or the simplest that ties with it. It was then set between two perfect crystals at r²SCAN's lattice, which were held at the offset of that bicrystal's grains, and r²SCAN relaxed the 18 Å between them again, in a slab with about 7 Å or more of each. At 1.26 guests per nm², a learned potential proposed the guest's sites, r²SCAN relaxed 10 of them, and the lowest sound one was taken. Each denser cell starts from that site in a smaller repeat, with no new search, so it needn't be the lowest form at its coverage, and whether it would form wasn't calculated. Every cell was relaxed as a bicrystal with guests at one of its two boundaries, whose grains could part and slide, and then between perfect crystals as the clean one was. The guests are an ordered array, and not a random one. The dilute guest had no moment over 0.1 μB, so no cell has spin.", "tests": "On 15 ordered grain boundaries in 11 conductors, 25 Å of each crystal in the slab changed the resistance by at most 0.5%. Relaxing a region about 10 Å thicker around each of those boundaries changed its resistance by at most 2%. As a second code, SIESTA with TBtrans repeated 200 of our smaller ordered boundaries in PBEsol, on the same structures and by the same formula. Of those, 95 had a guest, and 183 were drawn at random. It gave no result on 2 more. Our DFT code's whole resistance differed from SIESTA's by a median 1.3%, and by at most 20%. In seven null tests, in which the guest was the host's own atom in a shaken supercell, the resistance came within 1.5% of the clean boundary's, and our margin for a real change is twice that. Without the refined run, what the guests add in the main method moved by a median 0.2% of the clean boundary's resistance, and by at most 3%, in 51 cells of 19 cases. A null test at copper's coherent twin was then 3.6% off, so without that run the margin is 7% at a boundary that reflects under a tenth.", "lab_check": "We found no usable measurement of what a known amount of an impurity adds to a boundary's resistance. On elemental metals' clean boundaries this method missed its lab check, as in earlier studies, since real polycrystals resisted up to several times as much.", "the_dilute_site": {"about": "In r²SCAN, PBEsol and RPBE, on r²SCAN's structures, scaled to each method's lattice, at a fixed length and at 0 K. A negative energy favours the boundary over the guest's lowest site in the bulk. In 20 tests, twice the area moved such an energy by about 0.04 eV on average (3 to 6% of the mean size), and by 0.2 eV at most. The lab check above isn't of these energies.", "sort": "in place of Cu", "distance_from_the_boundary's_plane_A": 3.21, "segregation_energy_eV": {"r²SCAN": 0.0, "PBEsol": 0.01, "RPBE": 0.0}}, "by_coverage": [{"guests_per_nm2": 1.26, "guests'_spacing_along_their_rows_and_between_those_A": [9.1, 8.7], "doubts": ["Some of these results are doubtful; see the notes after them."], "results": {"r²SCAN": {"specific_resistance_fOhm_m2": 0.148, "conductance_per_fOhm_m2": 0.9722, "perfect_crystal's_ballistic_conductance_per_fOhm_m2": 1.14, "percent_of_channels_reflected": 14.4, "program's_estimate_of_the_k_sum's_error_in_the_conductance_percent": 0.2}, "PBEsol": {"specific_resistance_fOhm_m2": 0.147, "conductance_per_fOhm_m2": 0.9757, "perfect_crystal's_ballistic_conductance_per_fOhm_m2": 1.14, "percent_of_channels_reflected": 14.3, "program's_estimate_of_the_k_sum's_error_in_the_conductance_percent": 0.2}, "LAK": {"specific_resistance_fOhm_m2": 0.152, "conductance_per_fOhm_m2": 0.9653, "perfect_crystal's_ballistic_conductance_per_fOhm_m2": 1.13, "percent_of_channels_reflected": 14.7, "program's_estimate_of_the_k_sum's_error_in_the_conductance_percent": 0.3}}, "clean_boundary's_specific_resistance_fOhm_m2": {"r²SCAN": 0.129, "PBEsol": 0.128, "LAK": 0.133}, "added_resistance_fOhm_m2": {"r²SCAN": 0.019, "PBEsol": 0.019, "LAK": 0.019}, "added_as_percent_of_the_clean": {"r²SCAN": 14, "PBEsol": 15, "LAK": 14}, "agreement": "All 3 methods with a value have it raise the resistance, by 14% to 15%.", "in_r²SCAN": {"guest's_neighbours_within_1.25_times_its_shortest_bonds_A": {"Cu": [2.46, 2.47, 2.47, 2.49, 2.5, 2.5, 2.51, 2.52, 2.52, 2.57, 2.57, 2.6]}, "widening_over_the_clean_boundary_A": -0.02, "grains'_slide_from_the_start_A": 0.0, "largest_change_in_a_distance_under_3.5_A_from_the_start_A": 0.02, "guest's_Bader_charge_e": -0.07}, "notes_on_the_results": {"doubts": ["In r²SCAN and PBEsol and LAK this cell or the clean one lacks the second, refined self-consistent run, so their difference is less sure."]}}, {"guests_per_nm2": 3.79, "guests'_spacing_along_their_rows_and_between_those_A": [3.6, 7.4], "doubts": ["Some of these results are doubtful; see the notes after them."], "results": {"r²SCAN": {"specific_resistance_fOhm_m2": 0.201, "conductance_per_fOhm_m2": 0.9248, "perfect_crystal's_ballistic_conductance_per_fOhm_m2": 1.14, "percent_of_channels_reflected": 18.6, "program's_estimate_of_the_k_sum's_error_in_the_conductance_percent": 0.3}, "PBEsol": {"specific_resistance_fOhm_m2": 0.199, "conductance_per_fOhm_m2": 0.9283, "perfect_crystal's_ballistic_conductance_per_fOhm_m2": 1.14, "percent_of_channels_reflected": 18.5, "program's_estimate_of_the_k_sum's_error_in_the_conductance_percent": 0.3}, "LAK": {"specific_resistance_fOhm_m2": 0.207, "conductance_per_fOhm_m2": 0.9175, "perfect_crystal's_ballistic_conductance_per_fOhm_m2": 1.13, "percent_of_channels_reflected": 19.0, "program's_estimate_of_the_k_sum's_error_in_the_conductance_percent": 0.3}}, "clean_boundary's_specific_resistance_fOhm_m2": {"r²SCAN": 0.129, "PBEsol": 0.128, "LAK": 0.133}, "added_resistance_fOhm_m2": {"r²SCAN": 0.072, "PBEsol": 0.071, "LAK": 0.074}, "added_as_percent_of_the_clean": {"r²SCAN": 56, "PBEsol": 56, "LAK": 55}, "agreement": "All 3 methods with a value have it raise the resistance, by 55% to 56%.", "in_r²SCAN": {"guest's_neighbours_within_1.25_times_its_shortest_bonds_A": {"Cu": [2.46, 2.47, 2.47, 2.48, 2.49, 2.49, 2.51, 2.52, 2.52, 2.57, 2.57, 2.59]}, "widening_over_the_clean_boundary_A": -0.04, "grains'_slide_from_the_start_A": 0.02, "largest_change_in_a_distance_under_3.5_A_from_the_start_A": 0.04, "guest's_Bader_charge_e": -0.07}, "notes_on_the_results": {"doubts": ["In r²SCAN and PBEsol and LAK this cell or the clean one lacks the second, refined self-consistent run, so their difference is less sure."]}}], "the_boundary": {"about": "In r²SCAN, for the clean boundary in the periodic bicrystal. A bond joins atoms within 3.05 Å. An atom is disturbed if its neighbours lie, as a root mean square, over a tenth of the shortest bond from their places in either grain.", "lattice_constants_A": [3.576, 3.576, 3.576], "energy_J_m2": 0.984, "excess_volume_A3_per_A2": 0.25, "repeat's_area_A2": 26.4, "the_boundary's_plane_is": "a mirror", "disturbed_atoms_per_nm2": 26.6, "net_bonds_missing_per_nm2": 11.4, "shortest_distances_A": {"bicrystal": {"Cu–Cu": 2.31}, "bulk": {"Cu–Cu": 2.53}}}, "structure_at_3.79_guests_per_nm2": {"guest's_place_among_the_atoms_between_counted_from_0": 13, "repeat_in_the_plane_A": [[3.5757, 0.0, 0.0], [-1.7878, 7.3714, 0.0]], "lower_crystal": {"fills_the_heights_below_A": 2.963, "vectors_A": [[-3.5757, 0.0, 0.0], [-1.7878, -7.3714, 0.0], [-1.7878, -1.7344, 0.4336]], "atoms_A": [["Cu", 0.003, 4.564, 5.782]]}, "atoms_between_A": [["Cu", 0.003, 0.23, 3.186], ["Cu", 0.003, 5.868, 3.613], ["Cu", 1.79, 4.137, 4.049], ["Cu", 0.003, 2.402, 4.48], ["Cu", 1.79, 0.664, 4.919], ["Cu", 1.79, 6.301, 5.358], ["Cu", 0.003, 4.573, 5.787], ["Cu", 1.79, 2.841, 6.21], ["Cu", 0.003, 1.1, 6.645], ["Cu", 0.003, 6.739, 7.093], ["Cu", 1.79, 4.998, 7.537], ["Cu", 0.003, 3.264, 7.947], ["Cu", 1.79, 1.543, 8.362], ["Ni", 1.791, 7.185, 8.766], ["Cu", 0.003, 5.392, 9.219], ["Cu", 1.79, 3.666, 9.765], ["Cu", 0.003, 2.035, 10.1], ["Cu", 1.79, 0.204, 10.42], ["Cu", 1.79, 5.803, 10.796], ["Cu", 0.002, 4.21, 11.94], ["Cu", 0.002, 0.561, 11.957], ["Cu", 1.79, 2.367, 11.959], ["Cu", 1.79, 5.784, 13.104], ["Cu", 1.79, 0.202, 13.487], ["Cu", 0.002, 2.041, 13.813], ["Cu", 1.79, 3.659, 14.163], ["Cu", 0.002, 5.363, 14.695], ["Cu", 1.79, 7.17, 15.162], ["Cu", 1.79, 1.545, 15.571], ["Cu", 0.002, 3.249, 15.989], ["Cu", 1.79, 4.966, 16.407], ["Cu", 0.002, 6.713, 16.856], ["Cu", 0.002, 1.087, 17.305], ["Cu", 1.79, 2.819, 17.737], ["Cu", 0.002, 4.548, 18.16], ["Cu", 1.79, 6.278, 18.588], ["Cu", 1.79, 0.642, 19.029], ["Cu", 0.002, 2.38, 19.47], ["Cu", 1.79, 4.114, 19.901], ["Cu", 0.002, 5.845, 20.334], ["Cu", 0.002, 0.207, 20.763]], "upper_crystal": {"fills_the_heights_above_A": 20.985, "vectors_A": [[3.5757, 0.0, 0.0], [1.7878, 7.3714, 0.0], [1.7878, 1.7344, 0.4336]], "atoms_A": [["Cu", 1.79, 2.809, 17.733]]}}, "notes_on_the_results": {"doubts": ["In r²SCAN the guest hardly binds to this boundary, if at all, so it wouldn't gather there. Its site lies 3.2 Å from the plane, inside a grain."]}, "run_times": ["r²SCAN relaxation between two leads, in our DFT code (73 atoms): 11 s on one H200.", "r²SCAN relaxation of a bicrystal and its third vector, in our DFT code (162 atoms): 20 s on one H100.", "r²SCAN relaxation of a bicrystal and its third vector, in our DFT code (162 atoms): 84 s on 32 vCPUs (AMD EPYC 9755).", "r²SCAN relaxation between two leads, in our DFT code, 2 runs (73 to 219 atoms): 179 to 832 s each on 32 vCPUs (AMD EPYC 9755).", "r²SCAN transmission in our DFT code (333 atoms): 852 s on one H100.", "PBEsol transmission in our DFT code, 2 runs (111 to 333 atoms): 68 to 661 s each on one H100.", "LAK transmission in our DFT code, 2 runs (111 to 333 atoms): 75 to 911 s each on one H100.", "r²SCAN transmission in our DFT code, 2 runs (111 atoms): 1,796 to 2,304 s each on 32 vCPUs (AMD EPYC 9755, Intel Xeon).", "r²SCAN relaxation of a bicrystal and its third vector, in our DFT code, 2 runs (54 atoms): 52 to 125 s each on 16 vCPUs (AMD EPYC 9755, Intel Xeon).", "PBEsol transmission in our DFT code (111 atoms): 1,529 s on 32 vCPUs (AMD EPYC).", "LAK transmission in our DFT code (111 atoms): 1,977 s on 32 vCPUs (AMD EPYC)."]}